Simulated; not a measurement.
{"formula": "(C12H10O4N2)Cl2", "space_group": "C2", "property": "relaxed structure and formation energy", "method": {"name": "r²SCAN+rVV10", "program": "dft", "known_error": "On molecular and organic crystals with hydrogen in our tests, none with a Hubbard U, it put 14 formation energies 0.1 eV per atom below their measured enthalpies, and made volumes 5% too small, on average. Its competing phases and elements may have used any of our builds. Put on one zero, their energies agreed within 0.13 meV per atom in nine of ten, but about one magnetic run in fifty ended in another state."}, "notes": ["The hull is built from a list of measured and predicted phases of these elements, in the same method. Most of those were relaxed by a learned potential and then loosely by DFT, which in a few left the potential's cell as it was.", "The formation energy leaves out zero-point energy, which matters with so much hydrogen, and in our tests those of compounds rich in N–H bonds lay 0.06 to 0.19 eV per atom below their measured enthalpies.", "The cohesive energy is relative to free atoms, and not to free molecules.", "An organic compound can lie far above the hull and still keep, since its bonds change only over high barriers.", "A label such as C1 counts that element's sites, in the structure's order.", "The formation energy is relative to graphite, H₂ molecules, O₂ molecules, N₂ molecules and Cl₂ molecules.", "Our list of phases has no other structure of this formula, so none was compared.", "In a crystal of molecules, the gap in r²SCAN+rVV10 was typically 35 to 45% narrower than by G₀W₀ in our tests."], "structure": {"cell": {"a": 12.759, "b": 5.944, "c": 8.494, "beta": 99.13}, "sites": [["C", "4c", 0.0213, 0, 0.3049], ["C", "4c", 0.033, 0.1483, 0.4351], ["C", "4c", 0.057, 0.8134, 0.7096], ["C", "4c", 0.0808, 0.0361, 0.1849], ["C", "4c", 0.1036, 0.3276, 0.4369], ["C", "4c", 0.1572, 0.3612, 0.3101], ["H", "4c", 0.0786, 0.9258, 0.0833], ["H", "4c", 0.1075, 0.5594, 0.8406], ["H", "4c", 0.1155, 0.4454, 0.535], ["H", "4c", 0.1807, 0.243, 0.0882], ["H", "4c", 0.2093, 0.5027, 0.3001], ["O", "4c", 0.0549, 0.6871, 0.8372], ["O", "4c", 0.1162, 0.784, 0.6124], ["N", "4c", 0.1444, 0.2154, 0.1889], ["Cl", "4c", 0.1961, 0.2836, 0.8558]], "relaxed_in": "r²SCAN+rVV10", "before_relaxation": {"source": "a measured one from the Crystallography Open Database", "space_group": "C2", "cell": {"a": 12.948, "b": 5.979, "c": 8.619, "beta": 96.16}, "sites": [["C", "4c", 0.02, 0, 0.3051], ["C", "4c", 0.0327, 0.1461, 0.433], ["C", "4c", 0.0576, 0.813, 0.7042], ["C", "4c", 0.0787, 0.0354, 0.1824], ["C", "4c", 0.1039, 0.3196, 0.4318], ["C", "4c", 0.1572, 0.3535, 0.303], ["H", "4c", 0.0738, 0.9338, 0.0971], ["H", "4c", 0.0981, 0.5734, 0.8325], ["H", "4c", 0.1161, 0.4154, 0.5198], ["H", "4c", 0.1732, 0.2291, 0.1039], ["H", "4c", 0.2037, 0.4759, 0.2999], ["O", "4c", 0.0554, 0.6916, 0.8317], ["O", "4c", 0.115, 0.7824, 0.6046], ["N", "4c", 0.1423, 0.2114, 0.1829], ["Cl", "4c", 0.1932, 0.2855, 0.8508]]}}, "values": {"formation_energy_eV_per_atom": -0.391, "energy_above_hull_meV_per_atom": 206, "cohesive_energy_eV_per_atom": 5.04, "band_gap_eV": 2.82, "gap_is_direct": false, "least_direct_gap_eV": 2.85, "density_g_per_cm3": 1.66, "volume_Å3_per_atom": 10.6, "magnetic_order": "none", "dimensions_of_bonding": 0, "is_polar": true, "nearest_neighbours_Å": {"H–O": 1.01, "H–N": 1.05, "C–H": 1.08, "C–O": 1.22, "C–C": 1.38, "H–Cl": 1.98}, "neighbours": {"C1 and C2": "3 C at 1.38 to 1.49 Å", "C3": "2 O at 1.22 and 1.32 Å (125° apart) and 1 C at 1.48 Å", "C4 and C6": "1 H at 1.08 Å, 1 N at 1.34 Å and 1 C at 1.38 Å (N–C–C 120 to 121°)", "C5": "1 H at 1.08 Å and 2 C at 1.38 and 1.39 Å (C–C–C 120°)", "H1, H3 and H5": "1 C at 1.08 Å", "H2": "1 O at 1.01 Å, facing 1 Cl at 1.98 Å (O–H···Cl 173°)", "H4": "1 N at 1.05 Å, facing 1 Cl at 2.03 Å (N–H···Cl 159°)", "O1": "1 H at 1.01 Å and 1 C at 1.32 Å", "O2": "1 C at 1.22 Å", "N": "1 H at 1.05 Å and 2 C at 1.34 Å (C–N–C 122°)", "Cl": "2 H at 1.98 and 2.03 Å (91° apart)"}, "lowest_mixture_of_other_formulas": [{"formula": "NH4Cl", "space_group": "P-43m", "share_of_atoms": 0.4, "formation_energy_eV_per_atom": -0.706, "structure_is_from": "the Materials Project"}, {"formula": "C", "share_of_atoms": 0.35}, {"formula": "CO2", "space_group": "Pa-3", "share_of_atoms": 0.15, "formation_energy_eV_per_atom": -1.384, "structure_is_from": "the Materials Project"}, {"formula": "H2O", "space_group": "R-3", "share_of_atoms": 0.1, "formation_energy_eV_per_atom": -1.067, "structure_is_from": "the Materials Project"}], "energy_above_that_mixture_meV_per_atom": 206}, "measured": ["Measured at 173 K: a = 12.948 Å, b = 5.979 Å, c = 8.619 Å and β = 96.16° (Custelcean and Gorbunova, CrystEngComm, 2005; COD 7203746). The relaxed volume is 4.1% smaller. In the measured cell, the relaxed fractional coordinates put every atom but H within 0.08 Å of its measured place, and every H within 0.22 Å. A measured place of H is often rough, above all where it was found with X-rays, which hardly see H and put it too near the atom that it is bonded to.", "Measured: volume 11.06 Å³/atom (173 K, diffraction)."], "notes_on_the_results": {"notes": ["DFT reaches this structure both by itself and after a learned potential has taken the relaxation's first steps. No distortion of lower symmetry was looked for, except any that an order of spins or orbitals brings, so the crystal may be unstable against one.", "The strongest bonds, judged by their lengths, form separate C₁₂H₁₀O₄N₂ groups and single Cl atoms, and the shortest contact between those is H–Cl at 1.98 Å. Between atoms other than H it is C–O at 2.90 Å.", "No moments survive from a start with parallel spins.", "The band gap is indirect, from Γ to the zone-boundary point k = (0.5, 0.5, −0.5). The least direct gap lies at a point near k = (0.03, 0.35, 0.5). Here k is in the reciprocal axes of the conventional cell."]}, "run_times": {"relaxation_and_ground_state": ["The learned potential PET-MAD, first guess at the structure, which DFT may not use (30 atoms): 24 s on 4 vCPUs (AMD EPYC).", "r²SCAN+rVV10 single point, 2 runs (30 atoms, 30 k-points, spin-polarised): 10 to 12 s each on 16 vCPUs (AMD EPYC).", "r²SCAN+rVV10 relaxation, 4 runs (30 atoms): from 9 s (24 k-points, 3 steps) to 23 s (30 k-points, 14 steps) on 16 vCPUs (AMD EPYC), summing to 67 s.", "r²SCAN+rVV10 single point with band energies, 3 runs (30 atoms, 30 k-points): from 9 s (bands at 15 k-points) to 15 s (bands at 61 k-points) on 16 vCPUs (AMD EPYC), summing to 39 s.", "Together these used 36 vCPU-minutes."]}}